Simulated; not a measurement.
{"formula": "MgMnCr4Se8", "space_group": "F-43m", "property": "electronic permittivity and Born charges", "method": {"name": "HSE06 perturbation theory, with the ions held, on the structure from r²SCAN, in its magnetic order", "program": "dft", "known_error": "In our tests of HSE06 on 15 magnetic insulators, beside four in which it gave no value or didn't finish, the electronic permittivity was typically 6% from the measured one, and no crystal's mean error was much over 10%, except in two compounds of Eu, whose values were 20 and 51% too high."}, "notes": ["The indices and the reflectance, at normal incidence, hold well below the gap and above the vibrations, and the polarisability is by Clausius and Mossotti's relation.", "Tensors have x along a and y in the plane of a and b, and a Born tensor is that of the atom at its site's listed position, with a row for each direction of the field. An element's sites are numbered in the structure's order.", "The structure's stability wasn't tested in HSE06.", "The remaining notes are on the crystal's structure and ground state.", "r²SCAN can choose the wrong magnetic order, or give one to a crystal that really has none."], "caution": "Some of these results are doubtful; see the notes after them.", "values": {"electronic_permittivity": 8.29, "refractive_index": 2.88, "principal_refractive_indices": [2.879, 2.879, 2.879], "birefringence": 0.0, "reflectance_below_the_gap": 0.235, "electronic_polarisability_Å3_per_formula_unit": 51.6, "electronic_permittivity_tensor": [[8.29, 0, 0], [0, 8.29, 0], [0, 0, 8.29]], "born_charges_e": [{"site": "Mg", "mean": 2.22}, {"site": "Mn", "mean": 2.06}, {"site": "Cr", "mean": 2.04, "tensor": [[2.04, 0.74, 0.74], [0.74, 2.04, 0.74], [0.74, 0.74, 2.04]]}, {"site": "Se1", "mean": -1.5, "tensor": [[-1.5, -0.05, -0.05], [-0.05, -1.5, -0.05], [-0.05, -0.05, -1.5]]}, {"site": "Se2", "mean": -1.61, "tensor": [[-1.61, 0.05, 0.05], [0.05, -1.61, 0.05], [0.05, 0.05, -1.61]]}]}, "structure": {"cell": {"a": 10.688}, "sites": [["Mg", "4a", 0, 0, 0], ["Mn", "4c", 0.25, 0.25, 0.25], ["Cr", "16e", 0.6253, 0.6253, 0.6253], ["Se", "16e", 0.3859, 0.3859, 0.3859], ["Se", "16e", 0.8628, 0.8628, 0.8628]], "relaxed_in": "r²SCAN", "starting_structure": "a guess, made by putting other elements into another crystal's structure, and relaxing or resizing it with learned potentials"}, "ground_state": {"method": "r²SCAN", "program": "dft", "energy_above_hull_meV_per_atom": 0, "magnetic_order": "ferromagnetic"}, "notes_on_the_results": {"notes": ["Where the gap without exact exchange is narrow or closed, as it is here, HSE06's electronic permittivity can be far off.", "The remaining notes are on the crystal's structure and ground state.", "The gap depends on the magnetic order: on the k-points of the final runs in r²SCAN, an order with opposed spins at +14.4 meV per Mn or Cr atom has a gap about 0.4 eV wider than the given order's.", "Without a U, the gap in r²SCAN of a compound with moments on an open d shell can be several times too narrow."]}, "run_times": {"this_property": ["HSE06 single point (14 atoms, 3×3×3 k-mesh, spin-polarised): 40 s on 16 vCPUs (Intel Xeon).", "HSE06 DFPT permittivity and Born charges with their ground state (14 atoms, 3×3×3 k-mesh, further k-points of its own for the field's response, spin-polarised): 6.1 min on 32 vCPUs (Intel Xeon).", "Together these used 3.4 vCPU-hours."]}}